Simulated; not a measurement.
{"formula": "Ti2ZnN", "space_group": "R-3m", "property": "optical response and colour of a metal", "method": {"name": "r²SCAN", "program": "dft", "known_error": "In our tests on 21 metals, its reflectance near 633 nm missed the measured one by 4 percentage points in the median, but by 19 to 28 in copper, TiN and AuAl₂, and in an earlier test by 38 in VN."}, "notes": ["The spectrum is that of independent particles, without local fields or spin–orbit coupling. The free electrons' damping isn't calculated, but taken as 0.1 eV. The transitions between bands are smeared by 0.1 eV, and their lifetimes, which would smooth peaks and dips, are left out.", "A reflectance is a flat surface's at normal incidence, and the colour is that of its mirror reflection in daylight. They and ε are means over polarisations. The film is free-standing and has that mean ε, and the sunlight is AM1.5G. The sphere is far smaller than the wavelength, and a value for a range is a mean over photon energy.", "The lowest plasmon is taken as the first energy at which ε₁ rises through zero with an ε₂ under 2, or under 5 if that zero is sharp. The strongest peak of energy loss can lie far higher. Over 8 eV ε₁ often grazes zero, so the plasmon can be many eV wide, and another zero could have counted. Its energy hasn't been tested against measurement."], "structure": {"cell": {"a": 2.995, "c": 19.947}, "sites": [["Ti", "6c", 0, 0, 0.2237], ["Zn", "3a", 0, 0, 0], ["N", "3b", 0, 0, 0.5]], "relaxed_in": "r²SCAN", "starting_structure": "a calculated one from the Alexandria database"}, "values": {"unscreened_plasma_energy_of_free_electrons_eV": 3.83, "least_unscreened_plasma_energy_over_polarisations_eV": 3.55, "polarisation_of_plasmon_and_onset": "across c", "lowest_plasmon_eV": 14.33, "interband_onset_eV": null, "reflectance_percent": {"450 nm": 47, "550 nm": 54, "633 nm": 57, "650 nm": 57}, "permittivity_at_633_nm": {"ε1": -0.88, "ε2": 23}, "interband_ε2": {"0.5 eV": 12, "0.75 eV": 27, "1 eV": 31, "1.25 eV": 32, "1.5 eV": 27, "2 eV": 22, "3 eV": 14, "5 eV": 8.7}, "plasmonic_quality_−ε1/ε2_at_633_nm": 0.04, "colour_CIELAB": {"L*": 78, "a*": 1, "b*": 7, "C*": 7}, "sunlight_absorbed_by_an_opaque_piece_percent": 45, "daylight_through_a_10_nm_film_percent": 25, "width_of_hyperbolic_range_eV": 0.0, "absorption_of_a_small_sphere_in_water_um2_per_um3": {"400 to 700 nm": 16, "700 to 1350 nm": 4.5}, "mean_interband_ε2_from_800_to_2500_nm": 27}, "ground_state": {"method": "r²SCAN", "program": "dft", "energy_above_hull_meV_per_atom": 41, "magnetic_order": "none"}, "notes_on_the_results": {"notes": ["The free electrons' plasma energy is 3.83 eV (4.0 across c and 3.5 along c). The plasmon is given for light polarised across c, where the crystal conducts best. That polarisation's ε₁ first rises through zero at 0.58 eV, but with an ε₂ of 26 that is too damped to count as a plasmon. The lowest zero that is sharp, or has little loss, is the plasmon at 14.33 eV.", "Up to 8 eV, the mean ε₂ of the transitions between bands has local peaks of 33 at 1.2 eV and 13 at 5.7 eV. For light polarised across c, the ε₂ of the transitions between bands is already over 1 at 0.3 eV, the lowest energy that is looked at, so no onset is given. A clear window, in which it stays under 1 just above the plasmon, is looked for only where the plasmon lies under 5 eV.", "At 633 nm, by axis, ε is −3.0 + 23i across c and 3.3 + 22i along c. Depending on the polarisation, it reflects 58% across c and 53% along c, a contrast of 6 points by the unrounded values.", "Between 0.5 and 5 eV, a small sphere of it in water absorbs with its most prominent peak at 4.12 eV, where its cross-section for each volume is 50 μm² per μm³ and ε is 0.58 + 5.6i for the polarisation that absorbs most. The sphere's plasmon needs ε₁ near −3.5 and a small ε₂.", "From 5.30 eV to 5.69 eV, ε₁ is negative for one polarisation and positive for another, and that is the widest of several such stretches. But to count as hyperbolic it has to be larger in size than ε₂ in both, and no such range is 0.05 eV wide. Within that stretch it comes nearest at 5.48 eV, where ε is 4.0 + 12i across c and −0.88 + 8.0i along c.", "The remaining notes are on the crystal's structure and ground state.", "The crystal lies 41 meV per atom above another structure of this formula, one from the Materials Project in space group Cmcm."]}, "run_times": {"this_property": ["r²SCAN single point with independent-particle optics (4 atoms, 1,350 k-points, 49 bands, k·p interpolation between the k-points): 37 s on 4 vCPUs (AMD EPYC)."]}}